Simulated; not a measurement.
{"formula": "C12H10MgO5S", "space_group": "C2/c", "property": "surface energy and band edges", "of": {"face": "(0 1 0)", "terminations": ["S, with 2 O at 0.35 Å beneath it as cut", "2 H, with C2H2 at 0.43 Å beneath it as cut"]}, "method": {"name": "r²SCAN+rVV10 on a slab, with HSE06 for the band edges that are marked so", "program": "dft", "known_error": "In our tests on ten faces, ionisation energies were on average 0.4 eV off in HSE06 and 0.8 in r²SCAN, and up to 1.1 and 1.7 too low (MgO), and seven faces' affinities 0.3 and 0.4 eV off on average, and up to 0.9 and 1.2; the surface energy is untested."}, "notes": ["The band edges are the crystal's own, and leave out the face's states in the gap, which either side may hold.", "Layers, chains or molecules can stay where the learned potential left them, with forces under the limit, so the outer atoms' moves are unsure.", "The slab's two sides differ, so its energy and stress are their means, and any pair of numbers is in the order of the terminations.", "The slab is bare and stoichiometric. A learned potential (PET-OMat) chose its cut and starting positions, from which r²SCAN+rVV10 relaxed it, with its middle held. A reconstruction may have been missed.", "The remaining notes are on the crystal's structure and ground state.", "The gap in r²SCAN+rVV10 is typically 20 to 30% too narrow, by our tests."], "caution": "Some of these results are doubtful; see the notes after them.", "structure": {"cell": {"a": 12.557, "b": 18.567, "c": 5.943, "beta": 113.77}, "sites": [["Mg", "4e", 0, 0.0246, 0.25], ["H", "8f", 0.0173, 0.1642, 0.1398], ["H", "8f", 0.0685, 0.3651, 0.4327], ["H", "8f", 0.1364, 0.1075, 0.7157], ["H", "8f", 0.1946, 0.3123, 0.1996], ["H", "8f", 0.2361, 0.4464, 0.5176], ["C", "8f", 0.1206, 0.335, 0.8118], ["C", "8f", 0.1325, 0.3721, 0.6192], ["C", "8f", 0.1893, 0.0739, 0.0919], ["C", "8f", 0.2024, 0.1124, 0.9011], ["C", "8f", 0.2033, 0.3427, 0.0522], ["C", "8f", 0.2264, 0.4174, 0.6665], ["O", "4e", 0, 0.1319, 0.25], ["O", "8f", 0.0213, 0.2396, 0.9747], ["O", "8f", 0.0985, 0.0308, 0.0469], ["S", "4e", 0, 0.721, 0.25]], "relaxed_in": "r²SCAN+rVV10", "starting_structure": "a measured one from the Crystallography Open Database", "slab": {"atoms": 174, "thickness_A": 27.9, "surface_cell": {"a": 5.94, "b": 11.52, "gamma": 94.4}}}, "values": {"mean_surface_energy_J_per_m2": 0.26, "ionisation_energy_eV": [6.0, 4.85], "electron_affinity_eV": [2.55, 1.4], "ionisation_energy_hse06_eV": [6.19, 5.38], "electron_affinity_hse06_eV": [2.02, 1.2], "filled_surface_states_above_valence_top_eV": 0.45, "empty_surface_states_below_conduction_bottom_eV": 2.84, "mean_tensile_surface_stress_averaged_over_directions_N_per_m": 0.0, "outer_atoms_move_out_from_slab_middle_A": [{"S": 0.2}, {"H": -1.02}]}, "ground_state": {"method": "r²SCAN+rVV10", "program": "dft", "energy_above_hull_meV_per_atom": 212, "magnetic_order": "none"}, "notes_on_the_results": {"notes": ["Relaxing forms new C–C bonds of 1.47 Å.", "It moves H atoms by up to 1.5 Å, so the values are of a face that has rearranged, and may no longer end as it was cut.", "The slab has a gap of at most 0.2 eV, because its faces have states of their own or charge passes between them. Moments or a larger reconstruction could widen the gap and lower the energy.", "The face's states suggest that broken C–S bonds are left dangling, and a face that rebonds can have a far lower energy and other band edges.", "The cut breaks 2.9 C–S (1.75 Å) bonds per nm², besides 2.9 H···O (1.72 Å) hydrogen bonds, for the two new faces together."]}, "run_times": {"this_property": ["The learned potential PET-OMat, first guess at the structure, which DFT may not use (58 atoms): 27 s on 4 vCPUs (AMD EPYC).", "The learned potential PET-OMat, screening and relaxations of candidate slabs, 5 runs: from 9 s (at most 128 atoms) to 14 min (at most 200 atoms, 6 faces) on 16 vCPUs (AMD EPYC), summing to 36 min.", "r²SCAN+rVV10 single point, 14 runs: from 11 s (58 atoms, 20 k-points) to 66 s (290 atoms, 4 k-points, cell with vacuum) on 16 vCPUs (AMD EPYC), summing to 7.7 min.", "r²SCAN+rVV10 relaxation in a fixed cell, 6 runs (cell with vacuum): from 38 s (116 atoms, 6 k-points, 7 steps) to 4.6 min (290 atoms, 4 k-points, 12 steps) on 16 vCPUs (AMD EPYC), summing to 13 min.", "r²SCAN+rVV10 single point with band energies, 5 runs: from 11 s (58 atoms, 10 k-points, bands at 1 k-point) to 3.4 min (290 atoms, 4 k-points, bands at 14 k-points, cell with vacuum) on 16 vCPUs (AMD EPYC), summing to 7.8 min.", "HSE06 single point with band energies (58 atoms, 10 k-points, bands at 6 k-points): 28 s on 16 vCPUs (AMD EPYC).", "HSE06 single point, 3 runs (cell with vacuum): from 99 s (116 atoms, 4 k-points) to 2.1 min (116 atoms, 6 k-points) on 16 vCPUs (AMD EPYC), summing to 5.7 min.", "Together these used 19 vCPU-hours.", "These runs were for 3 cuts of its faces together."]}}